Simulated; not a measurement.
{"material": "amorphous Sr₀.₆Hf₀.₄O₁.₄ on 4H-SiC", "family": "amorphous insulators on GaN and silicon carbide", "design": {"channel": "4H-SiC", "host": "Sr", "guest": "Hf", "share": 0.4, "nitrogen": 0}, "what": "one periodic stack of amorphous Sr₀.₆Hf₀.₄O₁.₄ and 4H-SiC(0001), with two interfaces", "formula": "Hf16Sr24C120H24O68Si120", "method": "Quenched from the melt with the learned potential PET-MAD, and partly relaxed in r²SCAN with the channel's inner planes held. The barriers use this stack's line-up, HSE06 edges for the channel, and dielectric-dependent PBE0 edges for the vibrating glass. The channel is two mirrored halves, whose backs are capped with hydrogen and face each other across a gap.", "check_against_measurements": {"summary": "Barriers for holes were compared with 18 photoemission values from three groups, mostly of simple oxides on GaN. A change of insulator within one group's values was 0.63 eV off, against 1.03 eV for predicting no change, but among the metal oxides alone it was hardly better than predicting no change. Barriers for electrons failed the same check (1.6 eV off, no better than no change), and oxynitrides, the interface's own dipole and the other properties are unchecked.", "properties": {"barrier for holes": {"bar": "missed, with an error in a change of 0.63 eV, where 0.5 was allowed and predicting no change gives 1.03", "least_change_taken_as_resolved": "0.65 eV"}}, "failed": {"barrier for electrons": "an error in a change of 1.63 eV, against a bar of 0.50 and 1.60 for predicting no change"}}, "known_limit": "Against 12 measured cases on GaN and SiC, ten of this method's conduction edges were within about 0.8 eV, as often high as low. MgO's was about 3 eV too low, and that of an oxide of Al and Ti 1.5 eV too high. So a change in the barrier for electrons between insulators was no better than predicting none.", "caveats": ["By our own rule, a cell is partly crystallised if its cations' strongest Bragg peak is over half a perfect crystal's. Glassy ones have 0.15 to 0.4 of it, and some lie between.", "The hybrid's gaps of these glasses can miss those of real films by about 2 eV either way. Silica's is 9.9 eV against a measured 8.9 (Afanas'ev and Stesmans, 2000), and MgO's barriers on GaN are 2.3 eV for holes and 0.1 for electrons, against a measured 1.2 and 2.8 (Supardan and colleagues, 2019)."], "quench_ps": 13.8, "partly_crystallised": false, "strongest_bragg_peak_of_the_cations": 0.274, "barriers_ev": {"electrons": -0.151, "holes": 2.585}, "r2scan_gap_at_one_k_point_ev": 1.678, "largest_force_left_ev_angstrom": 0.062, "structure_from_learned_potential": {"lattice_angstrom": [[9.228, 5.328, 0.0], [-9.228, 5.328, 0.0], [0.0, 0.0, 47.662]], "sites_fractional": [["Si", 0.0019, 0.4999, 0.5754], ["Si", 0.1698, 0.8423, 0.5746], ["Si", 0.9977, 0.9996, 0.5749], ["Si", 0.174, 0.3445, 0.5749], ["Si", 0.3348, 0.675, 0.5754], ["Si", 0.3323, 0.1716, 0.5756], ["Si", 0.5055, 0.5056, 0.5728], ["Si", 0.6668, 0.8378, 0.5754], ["Si", 0.4979, 0.0059, 0.5766], ["Si", 0.6699, 0.3328, 0.5755], ["Si", 0.8366, 0.6672, 0.5768], ["Si", 0.8369, 0.1668, 0.5749], ["C", 0.1663, 0.67, 0.5627], ["C", 0.3353, 0.0069, 0.5614], ["C", 0.1669, 0.1717, 0.5624], ["C", 0.3387, 0.5088, 0.5612], ["C", 0.4998, 0.8396, 0.5624], ["C", 0.5031, 0.3352, 0.5624], ["C", 0.6722, 0.6717, 0.562], ["C", 0.8333, 0.0015, 0.5612], ["C", 0.6683, 0.1672, 0.5624], ["C", 0.835, 0.5002, 0.5625], ["C", 0.0001, 0.8339, 0.5618], ["C", 0.0031, 0.3359, 0.5618], ["Si", 0.1664, 0.6671, 0.5225], ["Si", 0.3338, 0.0013, 0.5222], ["Si", 0.1665, 0.1674, 0.5226], ["Si", 0.3341, 0.5018, 0.5219], ["Si", 0.4999, 0.8347, 0.5226], ["Si", 0.5006, 0.3331, 0.5223], ["Si", 0.6683, 0.6681, 0.5223], ["Si", 0.8331, 0.0001, 0.5221], ["Si", 0.6666, 0.1663, 0.5225], ["Si", 0.8336, 0.5001, 0.5226], ["Si", 0.9996, 0.833, 0.5224], ["Si", 0.0004, 0.3335, 0.5222], ["C", 0.1667, 0.5, 0.5091], ["C", 0.3333, 0.8333, 0.5091], ["C", 0.1667, 1.0, 0.5091], ["C", 0.3333, 0.3333, 0.5091], ["C", 0.5, 0.6667, 0.5091], ["C", 0.5, 0.1667, 0.5091], ["C", 0.6667, 0.5, 0.5091], ["C", 0.8333, 0.8333, 0.5091], ["C", 0.6667, 1.0, 0.5091], ["C", 0.8333, 0.3333, 0.5091], ["C", 0.0, 0.6667, 0.5091], ["C", 0.0, 0.1667, 0.5091], ["Si", 0.1667, 0.5, 0.4693], ["Si", 0.3333, 0.8333, 0.4693], ["Si", 0.1667, 1.0, 0.4693], ["Si", 0.3333, 0.3333, 0.4693], ["Si", 0.5, 0.6667, 0.4693], ["Si", 0.5, 0.1667, 0.4693], ["Si", 0.6667, 0.5, 0.4693], ["Si", 0.8333, 0.8333, 0.4693], ["Si", 0.6667, 1.0, 0.4693], ["Si", 0.8333, 0.3333, 0.4693], ["Si", 0.0, 0.6667, 0.4693], ["Si", 0.0, 0.1667, 0.4693], ["C", 0.1667, 0.6667, 0.4561], ["C", 0.3333, 0.0, 0.4561], ["C", 0.1667, 0.1667, 0.4561], ["C", 0.3333, 0.5, 0.4561], ["C", 0.5, 0.8333, 0.4561], ["C", 0.5, 0.3333, 0.4561], ["C", 0.6667, 0.6667, 0.4561], ["C", 0.8333, 0.0, 0.4561], ["C", 0.6667, 0.1667, 0.4561], ["C", 0.8333, 0.5, 0.4561], ["C", 0.0, 0.8333, 0.4561], ["C", 0.0, 0.3333, 0.4561], ["Si", 0.1667, 0.6667, 0.4165], ["Si", 0.3333, 0.0, 0.4165], ["Si", 0.1667, 0.1667, 0.4165], ["Si", 0.3333, 0.5, 0.4165], ["Si", 0.5, 0.8333, 0.4165], ["Si", 0.5, 0.3333, 0.4165], ["Si", 0.6667, 0.6667, 0.4165], ["Si", 0.8333, 0.0, 0.4165], ["Si", 0.6667, 0.1667, 0.4165], ["Si", 0.8333, 0.5, 0.4165], ["Si", 0.0, 0.8333, 0.4165], ["Si", 0.0, 0.3333, 0.4165], ["C", 1.0, 0.5, 0.4034], ["C", 0.1667, 0.8333, 0.4034], ["C", 0.0, 0.0, 0.4034], ["C", 0.1667, 0.3333, 0.4034], ["C", 0.3333, 0.6667, 0.4034], ["C", 0.3333, 0.1667, 0.4034], ["C", 0.5, 0.5, 0.4034], ["C", 0.6667, 0.8333, 0.4034], ["C", 0.5, 1.0, 0.4034], ["C", 0.6667, 0.3333, 0.4034], ["C", 0.8333, 0.6667, 0.4034], ["C", 0.8333, 0.1667, 0.4034], ["Si", 1.0, 0.5, 0.3637], ["Si", 0.1667, 0.8333, 0.3637], ["Si", 0.0, 0.0, 0.3637], ["Si", 0.1667, 0.3333, 0.3637], ["Si", 0.3333, 0.6667, 0.3637], ["Si", 0.3333, 0.1667, 0.3637], ["Si", 0.5, 0.5, 0.3637], ["Si", 0.6667, 0.8333, 0.3637], ["Si", 0.5, 1.0, 0.3637], ["Si", 0.6667, 0.3333, 0.3637], ["Si", 0.8333, 0.6667, 0.3637], ["Si", 0.8333, 0.1667, 0.3637], ["C", 0.1667, 0.6667, 0.3504], ["C", 0.3333, 0.0, 0.3504], ["C", 0.1667, 0.1667, 0.3504], ["C", 0.3333, 0.5, 0.3504], ["C", 0.5, 0.8333, 0.3504], ["C", 0.5, 0.3333, 0.3504], ["C", 0.6667, 0.6667, 0.3504], ["C", 0.8333, 0.0, 0.3504], ["C", 0.6667, 0.1667, 0.3504], ["C", 0.8333, 0.5, 0.3504], ["C", 0.0, 0.8333, 0.3504], ["C", 0.0, 0.3333, 0.3504], ["H", 0.1667, 0.6667, 0.328], ["H", 0.3333, 0.0, 0.328], ["H", 0.1667, 0.1667, 0.328], ["H", 0.3333, 0.5, 0.328], ["H", 0.5, 0.8333, 0.328], ["H", 0.5, 0.3333, 0.328], ["H", 0.6667, 0.6667, 0.328], ["H", 0.8333, 0.0, 0.328], ["H", 0.6667, 0.1667, 0.328], ["H", 0.8333, 0.5, 0.328], ["H", 0.0, 0.8333, 0.328], ["H", 0.0, 0.3333, 0.328], ["Si", 0.0, 0.4989, 0.0088], ["Si", 0.1613, 0.8332, 0.9997], ["Si", 0.9957, 0.9984, 0.9978], ["Si", 0.1719, 0.3394, 0.9974], ["Si", 0.3338, 0.6702, 0.9998], ["Si", 0.3291, 0.1663, 0.0012], ["Si", 0.5039, 0.4952, 0.9979], ["Si", 0.6646, 0.8322, 0.9976], ["Si", 0.502, 0.0021, 0.0015], ["Si", 0.6608, 0.3278, 0.0013], ["Si", 0.8366, 0.6611, 0.9982], ["Si", 0.8337, 0.1703, 0.9983], ["C", 0.166, 0.6682, 0.0138], ["C", 0.3309, 0.9981, 0.0133], ["C", 0.1623, 0.1677, 0.0124], ["C", 0.3374, 0.5033, 0.0118], ["C", 0.5001, 0.8335, 0.0133], ["C", 0.4979, 0.331, 0.0143], ["C", 0.6692, 0.6655, 0.0113], ["C", 0.8308, 0.0009, 0.0117], ["C", 0.6678, 0.1666, 0.0139], ["C", 0.8307, 0.4952, 0.0141], ["C", 0.9971, 0.8324, 0.0127], ["C", 0.003, 0.3332, 0.0131], ["Si", 0.1675, 0.6679, 0.0538], ["Si", 0.3327, 0.9999, 0.0528], ["Si", 0.1656, 0.167, 0.0521], ["Si", 0.3349, 0.5004, 0.0519], ["Si", 0.5008, 0.8332, 0.0527], ["Si", 0.4993, 0.3331, 0.0531], ["Si", 0.6673, 0.667, 0.0516], ["Si", 0.8325, 0.9997, 0.0517], ["Si", 0.6667, 0.1661, 0.0531], ["Si", 0.832, 0.4995, 0.0539], ["Si", 0.9991, 0.8339, 0.0523], ["Si", 0.0007, 0.3319, 0.0534], ["C", 0.1667, 0.5, 0.0659], ["C", 0.3333, 0.8333, 0.0659], ["C", 0.1667, 1.0, 0.0659], ["C", 0.3333, 0.3333, 0.0659], ["C", 0.5, 0.6667, 0.0659], ["C", 0.5, 0.1667, 0.0659], ["C", 0.6667, 0.5, 0.0659], ["C", 0.8333, 0.8333, 0.0659], ["C", 0.6667, 1.0, 0.0659], ["C", 0.8333, 0.3333, 0.0659], ["C", 0.0, 0.6667, 0.0659], ["C", 0.0, 0.1667, 0.0659], ["Si", 0.1667, 0.5, 0.1057], ["Si", 0.3333, 0.8333, 0.1057], ["Si", 0.1667, 1.0, 0.1057], ["Si", 0.3333, 0.3333, 0.1057], ["Si", 0.5, 0.6667, 0.1057], ["Si", 0.5, 0.1667, 0.1057], ["Si", 0.6667, 0.5, 0.1057], ["Si", 0.8333, 0.8333, 0.1057], ["Si", 0.6667, 1.0, 0.1057], ["Si", 0.8333, 0.3333, 0.1057], ["Si", 0.0, 0.6667, 0.1057], ["Si", 0.0, 0.1667, 0.1057], ["C", 0.1667, 0.6667, 0.1189], ["C", 0.3333, 0.0, 0.1189], ["C", 0.1667, 0.1667, 0.1189], ["C", 0.3333, 0.5, 0.1189], ["C", 0.5, 0.8333, 0.1189], ["C", 0.5, 0.3333, 0.1189], ["C", 0.6667, 0.6667, 0.1189], ["C", 0.8333, 0.0, 0.1189], ["C", 0.6667, 0.1667, 0.1189], ["C", 0.8333, 0.5, 0.1189], ["C", 0.0, 0.8333, 0.1189], ["C", 0.0, 0.3333, 0.1189], ["Si", 0.1667, 0.6667, 0.1585], ["Si", 0.3333, 0.0, 0.1585], ["Si", 0.1667, 0.1667, 0.1585], ["Si", 0.3333, 0.5, 0.1585], ["Si", 0.5, 0.8333, 0.1585], ["Si", 0.5, 0.3333, 0.1585], ["Si", 0.6667, 0.6667, 0.1585], ["Si", 0.8333, 0.0, 0.1585], ["Si", 0.6667, 0.1667, 0.1585], ["Si", 0.8333, 0.5, 0.1585], ["Si", 0.0, 0.8333, 0.1585], ["Si", 0.0, 0.3333, 0.1585], ["C", 1.0, 0.5, 0.1716], ["C", 0.1667, 0.8333, 0.1716], ["C", 0.0, 0.0, 0.1716], ["C", 0.1667, 0.3333, 0.1716], ["C", 0.3333, 0.6667, 0.1716], ["C", 0.3333, 0.1667, 0.1716], ["C", 0.5, 0.5, 0.1716], ["C", 0.6667, 0.8333, 0.1716], ["C", 0.5, 1.0, 0.1716], ["C", 0.6667, 0.3333, 0.1716], ["C", 0.8333, 0.6667, 0.1716], ["C", 0.8333, 0.1667, 0.1716], ["Si", 1.0, 0.5, 0.2113], ["Si", 0.1667, 0.8333, 0.2113], ["Si", 0.0, 0.0, 0.2113], ["Si", 0.1667, 0.3333, 0.2113], ["Si", 0.3333, 0.6667, 0.2113], ["Si", 0.3333, 0.1667, 0.2113], ["Si", 0.5, 0.5, 0.2113], ["Si", 0.6667, 0.8333, 0.2113], ["Si", 0.5, 1.0, 0.2113], ["Si", 0.6667, 0.3333, 0.2113], ["Si", 0.8333, 0.6667, 0.2113], ["Si", 0.8333, 0.1667, 0.2113], ["C", 0.1667, 0.6667, 0.2245], ["C", 0.3333, 0.0, 0.2245], ["C", 0.1667, 0.1667, 0.2245], ["C", 0.3333, 0.5, 0.2245], ["C", 0.5, 0.8333, 0.2245], ["C", 0.5, 0.3333, 0.2245], ["C", 0.6667, 0.6667, 0.2245], ["C", 0.8333, 0.0, 0.2245], ["C", 0.6667, 0.1667, 0.2245], ["C", 0.8333, 0.5, 0.2245], ["C", 0.0, 0.8333, 0.2245], ["C", 0.0, 0.3333, 0.2245], ["H", 0.1667, 0.6667, 0.247], ["H", 0.3333, 0.0, 0.247], ["H", 0.1667, 0.1667, 0.247], ["H", 0.3333, 0.5, 0.247], ["H", 0.5, 0.8333, 0.247], ["H", 0.5, 0.3333, 0.247], ["H", 0.6667, 0.6667, 0.247], ["H", 0.8333, 0.0, 0.247], ["H", 0.6667, 0.1667, 0.247], ["H", 0.8333, 0.5, 0.247], ["H", 0.0, 0.8333, 0.247], ["H", 0.0, 0.3333, 0.247], ["O", 0.8592, 0.84, 0.6938], ["Sr", 0.6494, 0.685, 0.7962], ["Sr", 0.1325, 0.173, 0.9318], ["Sr", 0.8066, 0.7799, 0.9354], ["Hf", 0.3226, 0.0244, 0.6373], ["Hf", 0.4861, 0.4562, 0.8768], ["O", 0.6549, 0.8302, 0.9635], ["Hf", 0.0699, 0.9752, 0.7001], ["O", 0.1598, 0.8228, 0.9658], ["O", 0.8318, 0.2105, 0.6677], ["O", 0.7079, 0.0828, 0.7661], ["Sr", 0.0673, 0.6885, 0.6418], ["Sr", 0.0988, 0.4861, 0.8659], ["O", 0.7763, 0.3844, 0.7352], ["O", 0.5423, 0.2958, 0.8602], ["O", 0.845, 0.1743, 0.6094], ["O", 0.8627, 0.2932, 0.8434], ["O", 0.9319, 0.2652, 0.8991], ["O", 0.5419, 0.6773, 0.6579], ["O", 0.9876, 0.9897, 0.9639], ["Sr", 0.6438, 0.1989, 0.6999], ["O", 0.5082, 0.4747, 0.9643], ["O", 0.0561, 0.1683, 0.8486], ["O", 0.5645, 0.4184, 0.7046], ["O", 0.6781, 0.403, 0.7896], ["O", 0.3331, 0.6791, 0.6103], ["O", 0.4848, 0.0167, 0.611], ["O", 0.4297, 0.8259, 0.9124], ["O", 0.3328, 0.5077, 0.8791], ["O", 0.9852, 0.9901, 0.6083], ["Hf", 0.3529, 0.2807, 0.6934], ["O", 0.2888, 0.1243, 0.7234], ["O", 0.4487, 0.1843, 0.6665], ["Hf", 0.7296, 0.3093, 0.8732], ["O", 0.8518, 0.6348, 0.9653], ["O", 0.9992, 0.4862, 0.6105], ["Hf", 0.2709, 0.8213, 0.8206], ["O", 0.0273, 0.026, 0.7409], ["O", 0.5453, 0.9251, 0.7012], ["O", 0.3248, 0.6909, 0.9661], ["O", 0.5065, 0.0083, 0.9668], ["O", 0.6548, 0.0675, 0.8723], ["O", 0.4166, 0.3603, 0.7682], ["Sr", 0.5759, 0.9233, 0.6471], ["Sr", 0.1608, 0.9025, 0.7621], ["Sr", 0.0686, 0.3654, 0.7047], ["O", 0.1746, 0.3563, 0.9637], ["O", 0.6279, 0.6161, 0.8996], ["Sr", 0.0934, 0.1801, 0.639], ["O", 0.8428, 0.9471, 0.8911], ["O", 0.1844, 0.8632, 0.6084], ["O", 0.8455, 0.4795, 0.6626], ["O", 0.839, 0.656, 0.6111], ["O", 0.5081, 0.507, 0.6075], ["O", 0.7186, 0.6366, 0.7478], ["Hf", 0.07, 0.0277, 0.8247], ["O", 0.1813, 0.1215, 0.7906], ["O", 0.3547, 0.8711, 0.7468], ["Sr", 0.8741, 0.4249, 0.9398], ["O", 0.2678, 0.7484, 0.8582], ["Sr", 0.828, 0.711, 0.8642], ["Hf", 0.4861, 0.2555, 0.9388], ["O", 0.6497, 0.2592, 0.9135], ["Sr", 0.3962, 0.0171, 0.8773], ["Hf", 0.3254, 0.8292, 0.7043], ["Sr", 0.4493, 0.2511, 0.8108], ["Hf", 0.6225, 0.4281, 0.7515], ["Sr", 0.8607, 0.61, 0.7072], ["O", 0.5415, 0.7654, 0.7585], ["O", 0.326, 0.1689, 0.9673], ["Hf", 0.8696, 0.1212, 0.8694], ["O", 0.4483, 0.7953, 0.8105], ["O", 0.6798, 0.3249, 0.6106], ["Hf", 0.3393, 0.8731, 0.9437], ["O", 0.0878, 0.3334, 0.7588], ["O", 0.3218, 0.8611, 0.6619], ["Sr", 0.6914, 0.0377, 0.9292], ["O", 0.302, 0.3937, 0.7214], ["O", 0.8781, 0.8604, 0.8201], ["O", 0.2559, 0.6244, 0.7089], ["O", 0.5835, 0.581, 0.8423], ["Sr", 0.5074, 0.6341, 0.7084], ["O", 0.1968, 0.3765, 0.6088], ["Sr", 0.8559, 0.3249, 0.7838], ["Sr", 0.5038, 0.7665, 0.8656], ["Sr", 0.7713, 0.9381, 0.7337], ["Hf", 0.8398, 0.3275, 0.6341], ["Sr", 0.8203, 0.8208, 0.6402], ["O", 0.3327, 0.3898, 0.6599], ["Sr", 0.6056, 0.4366, 0.6454], ["O", 0.3919, 0.3252, 0.9122], ["O", 0.6613, 0.8401, 0.609], ["O", 0.1945, 0.9559, 0.84], ["Sr", 0.4012, 0.5699, 0.9339], ["O", 0.6551, 0.3248, 0.9674], ["O", 0.1337, 0.9716, 0.6588], ["Hf", 0.3849, 0.5481, 0.6313], ["O", 0.8416, 0.1984, 0.965], ["O", 0.1176, 0.8148, 0.7115], ["O", 0.8744, 0.5117, 0.8825], ["O", 0.3283, 0.1747, 0.6101], ["Hf", 0.5138, 0.9274, 0.775], ["O", 0.113, 0.1764, 0.6895], ["O", 0.351, 0.0455, 0.9231], ["Hf", 0.2041, 0.2339, 0.7531], ["O", 0.1345, 0.6839, 0.7937], ["O", 0.3999, 0.0082, 0.7977], ["Sr", 0.2684, 0.5953, 0.7633]]}, "structure_after_r2scan": {"lattice_angstrom": [[9.228, 5.328, 0.0], [-9.228, 5.328, 0.0], [0.0, 0.0, 47.662]], "sites_fractional": [["Si", 0.0023, 0.4992, 0.5748], ["Si", 0.1682, 0.838, 0.5742], ["Si", 0.9972, 0.997, 0.575], ["Si", 0.1704, 0.3382, 0.5747], ["Si", 0.3357, 0.6711, 0.5754], ["Si", 0.3316, 0.1684, 0.5751], ["Si", 0.5035, 0.5015, 0.5727], ["Si", 0.6675, 0.8357, 0.5749], ["Si", 0.4969, 0.0027, 0.576], ["Si", 0.6697, 0.3305, 0.575], ["Si", 0.8353, 0.6644, 0.5764], ["Si", 0.8351, 0.1638, 0.5743], ["C", 0.1676, 0.6679, 0.5626], ["C", 0.3338, 0.0035, 0.5613], ["C", 0.1658, 0.1683, 0.5623], ["C", 0.3364, 0.5041, 0.5614], ["C", 0.4996, 0.8367, 0.5624], ["C", 0.5025, 0.3327, 0.5622], ["C", 0.6702, 0.6683, 0.5619], ["C", 0.8336, 0.9995, 0.561], ["C", 0.6671, 0.1646, 0.5621], ["C", 0.8349, 0.4985, 0.5623], ["C", 0.9994, 0.8315, 0.5618], ["C", 0.0018, 0.3337, 0.5617], ["Si", 0.1667, 0.6667, 0.5224], ["Si", 0.3335, 0.0008, 0.5221], ["Si", 0.1662, 0.1667, 0.5225], ["Si", 0.3337, 0.5011, 0.522], ["Si", 0.4997, 0.8341, 0.5225], ["Si", 0.5006, 0.3326, 0.5222], ["Si", 0.668, 0.6674, 0.5223], ["Si", 0.8333, 0.9999, 0.522], ["Si", 0.6663, 0.1657, 0.5224], ["Si", 0.8336, 0.4998, 0.5224], ["Si", 0.9994, 0.8327, 0.5224], ["Si", 0.0002, 0.3331, 0.5221], ["C", 0.1667, 0.5, 0.5091], ["C", 0.3333, 0.8333, 0.5091], ["C", 0.1667, 1.0, 0.5091], ["C", 0.3333, 0.3333, 0.5091], ["C", 0.5, 0.6667, 0.5091], ["C", 0.5, 0.1667, 0.5091], ["C", 0.6667, 0.5, 0.5091], ["C", 0.8333, 0.8333, 0.5091], ["C", 0.6667, 1.0, 0.5091], ["C", 0.8333, 0.3333, 0.5091], ["C", 0.0, 0.6667, 0.5091], ["C", 0.0, 0.1667, 0.5091], ["Si", 0.1667, 0.5, 0.4693], ["Si", 0.3333, 0.8333, 0.4693], ["Si", 0.1667, 1.0, 0.4693], ["Si", 0.3333, 0.3333, 0.4693], ["Si", 0.5, 0.6667, 0.4693], ["Si", 0.5, 0.1667, 0.4693], ["Si", 0.6667, 0.5, 0.4693], ["Si", 0.8333, 0.8333, 0.4693], ["Si", 0.6667, 1.0, 0.4693], ["Si", 0.8333, 0.3333, 0.4693], ["Si", 0.0, 0.6667, 0.4693], ["Si", 0.0, 0.1667, 0.4693], ["C", 0.1667, 0.6667, 0.4561], ["C", 0.3333, 0.0, 0.4561], ["C", 0.1667, 0.1667, 0.4561], ["C", 0.3333, 0.5, 0.4561], ["C", 0.5, 0.8333, 0.4561], ["C", 0.5, 0.3333, 0.4561], ["C", 0.6667, 0.6667, 0.4561], ["C", 0.8333, 0.0, 0.4561], ["C", 0.6667, 0.1667, 0.4561], ["C", 0.8333, 0.5, 0.4561], ["C", 0.0, 0.8333, 0.4561], ["C", 0.0, 0.3333, 0.4561], ["Si", 0.1667, 0.6667, 0.4165], ["Si", 0.3333, 0.0, 0.4165], ["Si", 0.1667, 0.1667, 0.4165], ["Si", 0.3333, 0.5, 0.4165], ["Si", 0.5, 0.8333, 0.4165], ["Si", 0.5, 0.3333, 0.4165], ["Si", 0.6667, 0.6667, 0.4165], ["Si", 0.8333, 0.0, 0.4165], ["Si", 0.6667, 0.1667, 0.4165], ["Si", 0.8333, 0.5, 0.4165], ["Si", 0.0, 0.8333, 0.4165], ["Si", 0.0, 0.3333, 0.4165], ["C", 1.0, 0.5, 0.4034], ["C", 0.1667, 0.8333, 0.4034], ["C", 0.0, 0.0, 0.4034], ["C", 0.1667, 0.3333, 0.4034], ["C", 0.3333, 0.6667, 0.4034], ["C", 0.3333, 0.1667, 0.4034], ["C", 0.5, 0.5, 0.4034], ["C", 0.6667, 0.8333, 0.4034], ["C", 0.5, 1.0, 0.4034], ["C", 0.6667, 0.3333, 0.4034], ["C", 0.8333, 0.6667, 0.4034], ["C", 0.8333, 0.1667, 0.4034], ["Si", 1.0, 0.5, 0.3637], ["Si", 0.1667, 0.8333, 0.3637], ["Si", 0.0, 0.0, 0.3637], ["Si", 0.1667, 0.3333, 0.3637], ["Si", 0.3333, 0.6667, 0.3637], ["Si", 0.3333, 0.1667, 0.3637], ["Si", 0.5, 0.5, 0.3637], ["Si", 0.6667, 0.8333, 0.3637], ["Si", 0.5, 1.0, 0.3637], ["Si", 0.6667, 0.3333, 0.3637], ["Si", 0.8333, 0.6667, 0.3637], ["Si", 0.8333, 0.1667, 0.3637], ["C", 0.1667, 0.6667, 0.3504], ["C", 0.3333, 0.0, 0.3504], ["C", 0.1667, 0.1667, 0.3504], ["C", 0.3333, 0.5, 0.3504], ["C", 0.5, 0.8333, 0.3504], ["C", 0.5, 0.3333, 0.3504], ["C", 0.6667, 0.6667, 0.3504], ["C", 0.8333, 0.0, 0.3504], ["C", 0.6667, 0.1667, 0.3504], ["C", 0.8333, 0.5, 0.3504], ["C", 0.0, 0.8333, 0.3504], ["C", 0.0, 0.3333, 0.3504], ["H", 0.1667, 0.6667, 0.328], ["H", 0.3333, 0.0, 0.328], ["H", 0.1667, 0.1667, 0.328], ["H", 0.3333, 0.5, 0.328], ["H", 0.5, 0.8333, 0.328], ["H", 0.5, 0.3333, 0.328], ["H", 0.6667, 0.6667, 0.328], ["H", 0.8333, 0.0, 0.328], ["H", 0.6667, 0.1667, 0.328], ["H", 0.8333, 0.5, 0.328], ["H", 0.0, 0.8333, 0.328], ["H", 0.0, 0.3333, 0.328], ["Si", 0.9992, 0.4981, 0.0089], ["Si", 0.1621, 0.8315, 0.9998], ["Si", 0.9914, 0.9936, 0.9977], ["Si", 0.1699, 0.3351, 0.9979], ["Si", 0.3316, 0.6643, 0.0008], ["Si", 0.328, 0.1654, 0.0008], ["Si", 0.5059, 0.5027, 0.9984], ["Si", 0.664, 0.8342, 0.9986], ["Si", 0.4996, 0.0008, 0.0011], ["Si", 0.6567, 0.3263, 0.0005], ["Si", 0.8381, 0.6603, 0.9988], ["Si", 0.8325, 0.1702, 0.9986], ["C", 0.1654, 0.6666, 0.0141], ["C", 0.3309, 0.9983, 0.0131], ["C", 0.1603, 0.1639, 0.0121], ["C", 0.3353, 0.4999, 0.0124], ["C", 0.4973, 0.8324, 0.0132], ["C", 0.4961, 0.3326, 0.0136], ["C", 0.672, 0.6688, 0.012], ["C", 0.8305, 0.0016, 0.0121], ["C", 0.6652, 0.1656, 0.0134], ["C", 0.8284, 0.4922, 0.0139], ["C", 0.998, 0.8312, 0.0127], ["C", 0.0023, 0.3325, 0.013], ["Si", 0.1672, 0.6674, 0.0539], ["Si", 0.3326, 0.9998, 0.0527], ["Si", 0.1652, 0.1661, 0.052], ["Si", 0.3344, 0.4996, 0.0522], ["Si", 0.5002, 0.8331, 0.0527], ["Si", 0.4989, 0.3332, 0.0527], ["Si", 0.6683, 0.668, 0.0519], ["Si", 0.8325, 1.0, 0.0519], ["Si", 0.6659, 0.1657, 0.0528], ["Si", 0.8314, 0.4985, 0.0539], ["Si", 0.9994, 0.8338, 0.0523], ["Si", 0.0006, 0.3321, 0.0534], ["C", 0.1667, 0.5, 0.0659], ["C", 0.3333, 0.8333, 0.0659], ["C", 0.1667, 1.0, 0.0659], ["C", 0.3333, 0.3333, 0.0659], ["C", 0.5, 0.6667, 0.0659], ["C", 0.5, 0.1667, 0.0659], ["C", 0.6667, 0.5, 0.0659], ["C", 0.8333, 0.8333, 0.0659], ["C", 0.6667, 1.0, 0.0659], ["C", 0.8333, 0.3333, 0.0659], ["C", 0.0, 0.6667, 0.0659], ["C", 0.0, 0.1667, 0.0659], ["Si", 0.1667, 0.5, 0.1057], ["Si", 0.3333, 0.8333, 0.1057], ["Si", 0.1667, 1.0, 0.1057], ["Si", 0.3333, 0.3333, 0.1057], ["Si", 0.5, 0.6667, 0.1057], ["Si", 0.5, 0.1667, 0.1057], ["Si", 0.6667, 0.5, 0.1057], ["Si", 0.8333, 0.8333, 0.1057], ["Si", 0.6667, 1.0, 0.1057], ["Si", 0.8333, 0.3333, 0.1057], ["Si", 0.0, 0.6667, 0.1057], ["Si", 0.0, 0.1667, 0.1057], ["C", 0.1667, 0.6667, 0.1189], ["C", 0.3333, 0.0, 0.1189], ["C", 0.1667, 0.1667, 0.1189], ["C", 0.3333, 0.5, 0.1189], ["C", 0.5, 0.8333, 0.1189], ["C", 0.5, 0.3333, 0.1189], ["C", 0.6667, 0.6667, 0.1189], ["C", 0.8333, 0.0, 0.1189], ["C", 0.6667, 0.1667, 0.1189], ["C", 0.8333, 0.5, 0.1189], ["C", 0.0, 0.8333, 0.1189], ["C", 0.0, 0.3333, 0.1189], ["Si", 0.1667, 0.6667, 0.1585], ["Si", 0.3333, 0.0, 0.1585], ["Si", 0.1667, 0.1667, 0.1585], ["Si", 0.3333, 0.5, 0.1585], ["Si", 0.5, 0.8333, 0.1585], ["Si", 0.5, 0.3333, 0.1585], ["Si", 0.6667, 0.6667, 0.1585], ["Si", 0.8333, 0.0, 0.1585], ["Si", 0.6667, 0.1667, 0.1585], ["Si", 0.8333, 0.5, 0.1585], ["Si", 0.0, 0.8333, 0.1585], ["Si", 0.0, 0.3333, 0.1585], ["C", 1.0, 0.5, 0.1716], ["C", 0.1667, 0.8333, 0.1716], ["C", 0.0, 0.0, 0.1716], ["C", 0.1667, 0.3333, 0.1716], ["C", 0.3333, 0.6667, 0.1716], ["C", 0.3333, 0.1667, 0.1716], ["C", 0.5, 0.5, 0.1716], ["C", 0.6667, 0.8333, 0.1716], ["C", 0.5, 1.0, 0.1716], ["C", 0.6667, 0.3333, 0.1716], ["C", 0.8333, 0.6667, 0.1716], ["C", 0.8333, 0.1667, 0.1716], ["Si", 1.0, 0.5, 0.2113], ["Si", 0.1667, 0.8333, 0.2113], ["Si", 0.0, 0.0, 0.2113], ["Si", 0.1667, 0.3333, 0.2113], ["Si", 0.3333, 0.6667, 0.2113], ["Si", 0.3333, 0.1667, 0.2113], ["Si", 0.5, 0.5, 0.2113], ["Si", 0.6667, 0.8333, 0.2113], ["Si", 0.5, 1.0, 0.2113], ["Si", 0.6667, 0.3333, 0.2113], ["Si", 0.8333, 0.6667, 0.2113], ["Si", 0.8333, 0.1667, 0.2113], ["C", 0.1667, 0.6667, 0.2245], ["C", 0.3333, 0.0, 0.2245], ["C", 0.1667, 0.1667, 0.2245], ["C", 0.3333, 0.5, 0.2245], ["C", 0.5, 0.8333, 0.2245], ["C", 0.5, 0.3333, 0.2245], ["C", 0.6667, 0.6667, 0.2245], ["C", 0.8333, 0.0, 0.2245], ["C", 0.6667, 0.1667, 0.2245], ["C", 0.8333, 0.5, 0.2245], ["C", 0.0, 0.8333, 0.2245], ["C", 0.0, 0.3333, 0.2245], ["H", 0.1667, 0.6667, 0.247], ["H", 0.3333, 0.0, 0.247], ["H", 0.1667, 0.1667, 0.247], ["H", 0.3333, 0.5, 0.247], ["H", 0.5, 0.8333, 0.247], ["H", 0.5, 0.3333, 0.247], ["H", 0.6667, 0.6667, 0.247], ["H", 0.8333, 0.0, 0.247], ["H", 0.6667, 0.1667, 0.247], ["H", 0.8333, 0.5, 0.247], ["H", 0.0, 0.8333, 0.247], ["H", 0.0, 0.3333, 0.247], ["O", 0.8524, 0.8122, 0.6937], ["Sr", 0.6361, 0.6479, 0.7952], ["Sr", 0.1272, 0.1521, 0.9326], ["Sr", 0.76, 0.7351, 0.9377], ["Hf", 0.3167, 0.0156, 0.6359], ["Hf", 0.4742, 0.4138, 0.8771], ["O", 0.6522, 0.8383, 0.9647], ["Hf", 0.064, 0.9475, 0.7], ["O", 0.1651, 0.8167, 0.9659], ["O", 0.8776, 0.2314, 0.6663], ["O", 0.7084, 0.0511, 0.7689], ["Sr", 0.0554, 0.6868, 0.6429], ["Sr", 0.091, 0.4451, 0.8676], ["O", 0.7688, 0.3491, 0.7343], ["O", 0.5307, 0.2533, 0.8605], ["O", 0.8431, 0.1705, 0.6089], ["O", 0.861, 0.2547, 0.8451], ["O", 0.941, 0.2042, 0.9004], ["O", 0.5356, 0.653, 0.6568], ["O", 0.9733, 0.9755, 0.9638], ["Sr", 0.655, 0.1959, 0.6945], ["O", 0.5239, 0.512, 0.9649], ["O", 0.0466, 0.1156, 0.8482], ["O", 0.5594, 0.392, 0.7046], ["O", 0.6654, 0.3521, 0.7889], ["O", 0.339, 0.6713, 0.6106], ["O", 0.4809, 0.0101, 0.6106], ["O", 0.4169, 0.7891, 0.9121], ["O", 0.3205, 0.4635, 0.8802], ["O", 0.986, 0.9868, 0.6085], ["Hf", 0.3461, 0.2575, 0.6932], ["O", 0.2839, 0.0979, 0.7226], ["O", 0.4433, 0.1727, 0.6653], ["Hf", 0.7164, 0.2651, 0.873], ["O", 0.8552, 0.6299, 0.966], ["O", 0.0028, 0.49, 0.6102], ["Hf", 0.2641, 0.7709, 0.8186], ["O", 0.0205, 0.9875, 0.7414], ["O", 0.5501, 0.9237, 0.6983], ["O", 0.3203, 0.6718, 0.9667], ["O", 0.4992, 0.007, 0.9655], ["O", 0.6474, 0.0358, 0.8723], ["O", 0.4071, 0.3238, 0.7688], ["Sr", 0.546, 0.886, 0.6441], ["Sr", 0.1506, 0.8631, 0.7615], ["Sr", 0.0794, 0.356, 0.7031], ["O", 0.1724, 0.3442, 0.9638], ["O", 0.6155, 0.5753, 0.899], ["Sr", 0.0706, 0.1685, 0.641], ["O", 0.8019, 0.8839, 0.8859], ["O", 0.1797, 0.8522, 0.6083], ["O", 0.8312, 0.4635, 0.6625], ["O", 0.8365, 0.652, 0.6107], ["O", 0.5004, 0.4969, 0.6074], ["O", 0.7132, 0.5926, 0.7497], ["Hf", 0.0588, 0.9783, 0.8233], ["O", 0.1732, 0.0807, 0.7898], ["O", 0.358, 0.8561, 0.7457], ["Sr", 0.8601, 0.4167, 0.9399], ["O", 0.2676, 0.7023, 0.8563], ["Sr", 0.815, 0.6692, 0.8637], ["Hf", 0.4756, 0.201, 0.9378], ["O", 0.6497, 0.221, 0.9139], ["Sr", 0.3807, 0.9623, 0.8759], ["Hf", 0.3299, 0.8163, 0.7033], ["Sr", 0.4402, 0.21, 0.8106], ["Hf", 0.6113, 0.3854, 0.7514], ["Sr", 0.8526, 0.5834, 0.7084], ["O", 0.5478, 0.7456, 0.7543], ["O", 0.3246, 0.1631, 0.9667], ["Hf", 0.8625, 0.0774, 0.8684], ["O", 0.434, 0.7385, 0.8058], ["O", 0.682, 0.3224, 0.61], ["Hf", 0.3381, 0.8453, 0.9443], ["O", 0.0801, 0.2987, 0.7574], ["O", 0.3119, 0.8478, 0.6614], ["Sr", 0.7051, 0.0266, 0.9305], ["O", 0.3044, 0.3731, 0.7226], ["O", 0.8673, 0.8134, 0.8184], ["O", 0.2713, 0.6138, 0.7073], ["O", 0.5703, 0.537, 0.8422], ["Sr", 0.513, 0.6125, 0.7073], ["O", 0.1875, 0.3616, 0.6091], ["Sr", 0.8578, 0.2975, 0.7827], ["Sr", 0.5084, 0.7289, 0.8681], ["Sr", 0.7762, 0.9381, 0.7318], ["Hf", 0.848, 0.3291, 0.6324], ["Sr", 0.8144, 0.8122, 0.6398], ["O", 0.3132, 0.3717, 0.6618], ["Sr", 0.5999, 0.4257, 0.6444], ["O", 0.3925, 0.2892, 0.9133], ["O", 0.6657, 0.839, 0.6084], ["O", 0.1773, 0.8986, 0.8381], ["Sr", 0.3711, 0.5287, 0.9338], ["O", 0.6422, 0.3185, 0.9663], ["O", 0.1266, 0.9589, 0.6586], ["Hf", 0.3692, 0.5241, 0.6312], ["O", 0.84, 0.2001, 0.9652], ["O", 0.114, 0.787, 0.7102], ["O", 0.8663, 0.4671, 0.8839], ["O", 0.3281, 0.1692, 0.6098], ["Hf", 0.5117, 0.8956, 0.7741], ["O", 0.1035, 0.1511, 0.6925], ["O", 0.3335, 0.0035, 0.9209], ["Hf", 0.1963, 0.1987, 0.7522], ["O", 0.1273, 0.6412, 0.7908], ["O", 0.3986, 0.9658, 0.7999], ["Sr", 0.2745, 0.5607, 0.7611]]}, "definitions": "The barrier for holes is the channel's valence edge less the insulator's, and that for electrons is the insulator's conduction edge less the channel's. By our own rule, the glass's valence edge passes over one filled level for every 20 anions, which in oxides usually puts it 0.2 to 0.7 eV under the highest, and with nitrogen can put it further. Its conduction edge passes over up to as many empty levels that are spread over fewer than ten atoms.", "run_times": ["r²SCAN and HSE06 on the channel's crystal (8 atoms): 8 s on 16 vCPUs (Intel Xeon).", "melt, quench and vibrations of the glass with PET-MAD, 6 runs (101 atoms): 1,459 to 1,551 s each on 4 vCPUs (AMD EPYC).", "r²SCAN relaxation of the glass in the DFT code, 6 runs (101 atoms): 190 to 636 s each on 16 vCPUs (AMD EPYC, Intel Xeon).", "levels of the glass in the DFT code, once with HSE06 and twice with dielectric-dependent PBE0, 6 runs (101 atoms): 449 to 887 s each on 16 vCPUs (AMD EPYC, Intel Xeon).", "melt and quench of the insulator on the channel with PET-MAD, 10 runs (276 atoms): 640 to 2,003 s each on 16 vCPUs (AMD EPYC, Intel Xeon).", "r²SCAN relaxation of the stack in the DFT code, 10 runs (372 atoms): 292 to 755 s each on 16 vCPUs (AMD EPYC, Intel Xeon)."]}